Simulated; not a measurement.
{"formula": "NaCrU2O8", "space_group": "Cmmm", "property": "effective masses", "method": {"name": "r²SCAN+U without spin–orbit coupling or phonons, as the bare bands' conductivity masses, averaged over each edge's carriers at 300 K", "program": "The DFT code and BoltzTraP2 26.3.1"}, "notes": ["A carrier's mass is the harmonic mean over directions.", "The distance to the next band is the least at one k-point, among the states within 0.1 eV of the edge.", "A density-of-states mass is that of one band with both spins which would hold as many carriers.", "The moments are held in their order, which a real crystal may have lost at 300 K. Another order, even of nearly the same energy, can halve or double a heavy mass.", "These masses can depend strongly on the U, and with the same U two codes differed by a quarter in one of our tests. Real carriers in such a crystal may hop as small polarons, which are left out.", "In reality an actinide's 5f bands are much changed by spin–orbit coupling and by correlation, which are left out, so the figures for any edge that is made of them are only a rough guide.", "Coordinates of k are in the reciprocal axes of the conventional cell.", "The remaining notes are on the crystal's structure and ground state.", "In our tests on oxides, the gap in r²SCAN with a U missed measured ones by 0.5 eV on average, and was about as often too wide as too narrow.", "With spin–orbit coupling a gap in r²SCAN+U is usually too narrow, so it needn't be nearer the real one than the gap without.", "r²SCAN+U can choose the wrong magnetic order, or give one to a crystal that really has none."], "caution": "Some of these results are doubtful; see the notes after them.", "structure": {"cell": {"a": 6.563, "b": 6.755, "c": 6.951}, "sites": [["Na", "2a", 0, 0, 0], ["Cr", "2d", 0, 0, 0.5], ["U", "4l", 0, 0.5, 0.2518], ["O", "4i", 0, 0.3209, 0], ["O", "4j", 0, 0.2978, 0.5], ["O", "8o", 0.2031, 0, 0.2822]], "relaxed_in": "r²SCAN+U (U = 1 eV on Cr and 1 eV on uranium)", "starting_structure": "a calculated one from the Alexandria database"}, "values": {"electron_mass_mₑ": 8.1, "electron_masses_by_direction_mₑ": {"along b": 5.7, "along c": 5.7, "along a": 45}, "electron_density_of_states_mass_mₑ": 13, "effective_density_of_conduction_states_at_300_K_per_cm3": 1.1e+21, "conduction_bottom_at": "near k = (0.62, 0, 0)", "distance_to_the_next_conduction_band_of_its_spin_eV": 0.0, "distance_to_the_conduction_bottom_of_the_other_spin_eV": 0.03, "hole_mass_mₑ": 3.0, "hole_masses_by_direction_mₑ": {"along a": 1.9, "along b": 3.1, "along c": 6.7}, "hole_density_of_states_mass_mₑ": 1.9, "effective_density_of_valence_states_at_300_K_per_cm3": 6.6e+19, "valence_top_at": "zone-boundary point k = (0, 1, 0)", "distance_to_the_next_valence_band_of_its_spin_eV": 0.26, "distance_to_the_valence_top_of_the_other_spin_eV": 0.44}, "ground_state": {"method": "r²SCAN+U", "program": "dft", "energy_above_hull_meV_per_atom": 71, "magnetic_order": "ferromagnetic", "kind_of_order_is_decided_in_this_method": false}, "notes_on_the_results": {"notes": ["The conduction band comes within 0.02 eV of its bottom at the zone-boundary point k = (0, 1, 0) too.", "The gap of these bands, 1.79 eV, is well under HSE06's, 3.04, but HSE06 can overstate the gaps of such compounds, so either may be the nearer.", "The remaining notes are on the crystal's structure and ground state.", "The magnetic order is undecided, since the lowest states are too close to rank with confidence.", "The gap depends on the order: in r²SCAN+U and on the same k-points, another state, with opposed spins and no net moment, has a gap that is 0.06 eV wider."], "on_the_method": {"known_error": "We have no test on magnets or on bands as narrow as its electrons' and holes', whose masses depend strongly on the functional and the U, and whose real carriers often hop as small polarons."}}, "run_times": {"this_property": ["r²SCAN+U single point with band energies, 5 runs (12 atoms, 256 k-points, spin-polarised): from 12 s (bands at 20 k-points) to 61 s (bands at 320 k-points) on 16 vCPUs, summing to 3.6 min.", "r²SCAN+U single point with band energies (12 atoms, 256 k-points, bands at 1 k-point, spin-polarised): 61 s on 4 vCPUs (Intel Xeon).", "BoltzTraP2, band interpolation and Boltzmann transport (12 atoms, 14 bands, 335 irreducible k-points): 15 s on 4 vCPUs (AMD EPYC).", "Together these used 63 vCPU-minutes."]}}